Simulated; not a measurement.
{"formula": "RbAgScCl6", "space_group": "C2", "property": "relaxed structure and formation energy", "method": {"name": "r²SCAN+rVV10", "program": "dft"}, "notes": ["A learned potential took the relaxation's first steps, and DFT finished it. No distortion of lower symmetry was looked for, except any that an order of spins or orbitals brings, so the crystal may be unstable against one.", "The hull is built from a list of measured and predicted phases of these elements, in the same method. Most of those were relaxed by a learned potential and then loosely by DFT, which in a few left the potential's cell as it was.", "In our tests the cohesive energies of 22 transition metals missed by 0.4 eV per atom on average, and a compound carries its elements' errors in proportion.", "A label such as Cl1 counts that element's sites, in the structure's order.", "The formation energy is relative to bcc Rb, fcc Ag, hcp Sc (ferromagnetic in r²SCAN+rVV10, unlike the real metal; the moments lower that metal by about 40 meV per Sc atom) and Cl₂ molecules.", "Our list of phases has no other structure of this formula, so none was compared.", "Without a U, the gap in r²SCAN+rVV10 of a compound with moments on an open d shell can be several times too narrow.", "r²SCAN+rVV10 can choose the wrong magnetic order, or give one to a crystal that really has none."], "caution": "Some of these results are doubtful; see the notes after them.", "structure": {"cell": {"a": 6.915, "b": 10.976, "c": 7.073, "beta": 94.21}, "sites": [["Rb", "2a", 0, 0, 0], ["Ag", "2b", 0, 0.3136, 0.5], ["Sc", "2b", 0, 0.6579, 0.5], ["Cl", "4c", 0.1194, 0.4802, 0.7102], ["Cl", "4c", 0.1652, 0.7908, 0.7299], ["Cl", "4c", 0.1967, 0.1575, 0.6803]], "relaxed_in": "r²SCAN+rVV10", "before_relaxation": {"source": "a calculated one from the Alexandria database", "space_group": "C2", "cell": {"a": 7.091, "b": 11.251, "c": 7.252, "beta": 93.94}, "sites": [["Rb", "2a", 0, 0, 0], ["Ag", "2b", 0, 0.318, 0.5], ["Sc", "2b", 0, 0.6613, 0.5], ["Cl", "4c", 0.1134, 0.4849, 0.7059], ["Cl", "4c", 0.158, 0.7901, 0.7274], ["Cl", "4c", 0.1973, 0.1635, 0.6745]]}}, "values": {"formation_energy_eV_per_atom": -1.812, "energy_above_hull_meV_per_atom": 62, "cohesive_energy_eV_per_atom": 3.6, "band_gap_eV": 0.54, "gap_is_direct": false, "least_direct_gap_eV": 0.89, "density_g_per_cm3": 2.8, "volume_Å3_per_atom": 29.74, "magnetic_order": "ferromagnetic", "kind_of_order_is_decided_in_this_method": false, "net_moment_μB_per_formula_unit": 1.0, "dimensions_of_bonding": 3, "is_polar": true, "nearest_neighbours_Å": {"Sc–Cl": 2.41, "Ag–Cl": 2.46, "Rb–Cl": 3.22}, "neighbours": {"Rb": "6 Cl (4 at 3.22 and 2 at 3.25 Å) [RbCl₆ octahedron, angles 77 to 115°]", "Ag": "6 Cl (2 at 2.46, 2 at 2.48 and 2 at 2.94 Å) [AgCl₆ octahedron, uneven bonds, angles 79 to 99°]", "Sc": "6 Cl (2 at 2.41, 2 at 2.53 and 2 at 2.55 Å) [ScCl₆ octahedron, angles 80 to 105°]", "Cl1": "1 Ag at 2.46 Å, 1 Sc at 2.55 Å (Ag–Cl–Sc 98°) and 1 Rb at 3.22 Å", "Cl2": "1 Sc at 2.41 Å, 1 Ag at 2.94 Å and 1 Rb at 3.25 Å", "Cl3": "1 Ag at 2.48 Å, 1 Sc at 2.53 Å (Ag–Cl–Sc 101°) and 1 Rb at 3.22 Å"}, "shortest_distances_of_other_pairs_Å": {"Ag–Sc": 3.78}, "lowest_mixture_of_other_formulas": [{"formula": "RbAgCl3", "space_group": "Pm-3m", "share_of_atoms": 0.556, "formation_energy_eV_per_atom": -1.366, "structure_is_from": "the Materials Project"}, {"formula": "ScCl3", "space_group": "R-3", "share_of_atoms": 0.444, "formation_energy_eV_per_atom": -2.51, "structure_is_from": "the Materials Project"}], "energy_above_that_mixture_meV_per_atom": 62}, "notes_on_the_results": {"notes": ["Another state ties with parallel spins, which are shown by convention.", "The lowest orders that were compared lie within 1 meV per magnetic atom of each other, so in this method the crystal would order only below about 10 K, if at all, unless other pairs of spins couple more strongly.", "Through its 6 Cl, Ag shares edges with 3 Sc. Through its 6 Cl, Sc shares edges with 3 Ag. That count leaves out Rb.", "The magnetic order is undecided, since the lowest states are too close to rank with confidence.", "The gap depends on the order: in r²SCAN+rVV10 and on the same k-points, another state, with opposed spins and no net moment, has a gap that is 0.05 eV wider.", "The band gap runs from the top of the valence bands at Γ in the majority spin to the bottom of the conduction bands at the zone-boundary point k = (0, 1, 0.5) in the other. The least direct gap within one spin lies at the zone-boundary point k = (0, 1, 0.5). Here k is in the reciprocal axes of the conventional cell."], "on_the_method": {"known_error": "On compounds with a large volume per atom in our tests, it missed measured formation enthalpies by 0.06 eV per atom and volumes by 1.7% on average. Its competing phases and elements may have used any of our builds. Put on one zero, their energies agreed within 0.13 meV per atom in nine of ten, but about one magnetic run in fifty ended in another state."}}, "run_times": {"relaxation_and_ground_state": ["The learned potential PET-MAD, first guess at the structure, which DFT may not use (9 atoms): 11 s on 4 vCPUs (AMD EPYC).", "r²SCAN+rVV10 single point, 5 runs (9 atoms): from 8 s (48 k-points, light settings) to 22 s (4×4×4 k-mesh, spin-polarised, light settings) on 4 vCPUs, summing to 73 s.", "r²SCAN+rVV10 single point, 9 runs (spin-polarised): from 7 s (18 atoms, 24 k-points, light settings) to 23 s (18 atoms, 98 k-points) on 16 vCPUs, summing to 2.0 min.", "r²SCAN+rVV10 relaxation (9 atoms, 72 k-points, spin-polarised, 9 steps): 13 s on 16 vCPUs (AMD EPYC).", "r²SCAN+rVV10 single point with band energies, 2 runs (9 atoms, 196 k-points, spin-polarised): 10 s (bands at 10 k-points) and 40 s (bands at 148 k-points) on 16 vCPUs.", "Together these used 54 vCPU-minutes."]}}